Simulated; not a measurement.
{"formula": "CaYIn4", "space_group": "Pmmm", "property": "plasma frequency and Fermi velocity", "method": {"name": "r²SCAN", "program": "The DFT code and BoltzTraP2 26.3.1", "known_error": "In our tests on 28 metals, its plasma frequencies missed the measured ones by 13% in the median and were mostly too high, most of all in the magnets Fe and FeSn, at 1.7 and 2.6 times the measured."}, "notes": ["BoltzTraP2 interpolated the bands from 2650 irreducible k-points. The sums over the Fermi surface are at 300 K, without spin–orbit coupling. The plasma frequency is Drude's, unscreened. All electrons are taken to have one mean free path λ, which isn't calculated. Correlations that make electrons heavier are left out."], "values": {"plasma_frequency_eV": 4.65, "rms_fermi_velocity_1e5_m_per_s": 6.95, "resistivity_times_mean_free_path_1e-16_ohm_m2": 16.6, "lowest_plasma_frequency_eV": 4.2, "highest_plasma_frequency_eV": 5.26, "resistivity_times_mean_free_path_along_best_axis_1e-16_ohm_m2": 13.5, "resistivity_times_mean_free_path_along_worst_axis_1e-16_ohm_m2": 21.1}, "structure": {"cell": {"a": 3.629, "b": 4.943, "c": 8.652}, "sites": [["Ca", "1a", 0, 0, 0], ["Y", "1g", 0, 0.5, 0.5], ["In", "2s", 0.5, 0, 0.3358], ["In", "2t", 0.5, 0.5, 0.1684]], "relaxed_in": "r²SCAN", "starting_structure": "a calculated one from the Alexandria database"}, "ground_state": {"method": "r²SCAN", "program": "dft", "energy_above_hull_meV_per_atom": 78, "magnetic_order": "none"}, "notes_on_the_results": {"notes": ["The plasma frequency is 5.26 eV along a, 4.43 along b and 4.20 along c, with a root mean square of 4.65. On their own k-mesh, these sums have 0.44 states per eV and atom at the Fermi level.", "The resistivity times λ is 13.5 × 10⁻¹⁶ Ω m² along a, 16.8 along b and 21.1 along c, with a harmonic mean of 16.6.", "The remaining notes are on the crystal's structure and ground state.", "The crystal's relaxation began in space group P2/m with 6 atoms in the primitive cell, and ended within 0.03 Å of the higher symmetry of space group Pmmm."]}, "run_times": {"this_property": ["r²SCAN single point with band energies (6 atoms, 288 k-points, bands at 136 k-points): 18 s on 4 vCPUs (AMD EPYC).", "r²SCAN single point with band energies, 6 runs (6 atoms, 288 k-points): from 9 s (bands at 363 k-points) to 30 s (bands at 2,650 k-points) on 16 vCPUs (AMD EPYC), summing to 85 s.", "BoltzTraP2, band interpolation and Boltzmann transport, 4 runs (6 atoms, 5 bands): from 8 s (136 irreducible k-points) to 33 s (2,650 irreducible k-points) on 4 vCPUs (Intel Xeon), summing to 61 s.", "Together these used 28 vCPU-minutes."]}}